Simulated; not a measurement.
{"formula": "Ca2PtSi2", "space_group": "C2/m", "property": "optical response and colour of a metal", "method": {"name": "r²SCAN", "program": "dft", "known_error": "In our tests on 21 metals, its reflectance near 633 nm missed the measured one by 4 percentage points in the median, but by 19 to 28 in copper, TiN and AuAl₂, and in an earlier test by 38 in VN."}, "notes": ["The spectrum is that of independent particles, without local fields or spin–orbit coupling. The free electrons' damping isn't calculated, but taken as 0.1 eV. The transitions between bands are smeared by 0.1 eV, and their lifetimes, which would smooth peaks and dips, are left out.", "A reflectance is a flat surface's at normal incidence, and the colour is that of its mirror reflection in daylight. They and ε are means over polarisations. The film is free-standing and has that mean ε, and the sunlight is AM1.5G. The sphere is far smaller than the wavelength, and a value for a range is a mean over photon energy. The dip is the lowest clear local minimum from 390 to 750 nm, and its place is only rough.", "The lowest plasmon is taken as the first energy at which ε₁ rises through zero with an ε₂ under 2, or under 5 if that zero is sharp. The strongest peak of energy loss can lie far higher. Over 8 eV ε₁ often grazes zero, so the plasmon can be many eV wide, and another zero could have counted. Its energy hasn't been tested against measurement."], "structure": {"cell": {"a": 10.545, "b": 4.311, "c": 10.384, "beta": 118.86}, "sites": [["Ca", "4i", 0.0042, 0, 0.324], ["Ca", "4i", 0.1918, 0, 0.11], ["Pt", "4i", 0.2707, 0, 0.6492], ["Si", "4i", 0.3545, 0, 0.4464], ["Si", "4i", 0.4926, 0, 0.1132]], "relaxed_in": "r²SCAN", "starting_structure": "a calculated one from the Open Quantum Materials Database"}, "values": {"unscreened_plasma_energy_of_free_electrons_eV": 3.48, "least_unscreened_plasma_energy_over_polarisations_eV": 2.13, "polarisation_of_plasmon_and_onset": "in the direction in which the crystal conducts best", "lowest_plasmon_eV": 14.36, "interband_onset_eV": null, "reflectance_percent": {"450 nm": 43, "550 nm": 39, "633 nm": 41, "650 nm": 41}, "permittivity_at_633_nm": {"ε1": 5.6, "ε2": 12}, "dip_in_reflectance": {"wavelength_nm": 530, "reflectance_percent": 39}, "interband_ε2": {"0.5 eV": 36, "0.75 eV": 22, "1 eV": 14, "1.25 eV": 12, "1.5 eV": 11, "2 eV": 12, "3 eV": 13, "5 eV": 6.1}, "colour_CIELAB": {"L*": 69, "a*": 3, "b*": -3, "C*": 4}, "sunlight_absorbed_by_an_opaque_piece_percent": 52, "daylight_through_a_10_nm_film_percent": 35, "width_of_hyperbolic_range_eV": 0.0, "absorption_of_a_small_sphere_in_water_um2_per_um3": {"400 to 700 nm": 16, "700 to 1350 nm": 9.0}, "mean_interband_ε2_from_800_to_2500_nm": 18}, "ground_state": {"method": "r²SCAN", "program": "dft", "energy_above_hull_meV_per_atom": 33, "magnetic_order": "none"}, "notes_on_the_results": {"notes": ["The free electrons' plasma energy is 3.48 eV (4.5 along b, 3.4 at 43° from a and 2.1 at 15° from c). The plasmon is given for light polarised in the direction in which the crystal conducts best. That polarisation's ε₁ first rises through zero at 1.72 eV, but with an ε₂ of 8.2 that is too damped to count as a plasmon. The lowest zero that is sharp, or has little loss, is the plasmon at 14.36 eV.", "Up to 8 eV, the mean ε₂ of the transitions between bands has a local peak of 13 at 2.8 eV. For light polarised in the direction in which the crystal conducts best, the ε₂ of the transitions between bands is already over 1 at 0.3 eV, the lowest energy that is looked at, so no onset is given. A clear window, in which it stays under 1 just above the plasmon, is looked for only where the plasmon lies under 5 eV.", "At 633 nm, depending on the polarisation, the reflectance runs from 39 to 43%, a contrast of 4 points.", "The absorption of a small sphere of it in water has no strong, clear peak between 0.5 and 5 eV, but rises to 68 μm² per μm³ by 5 eV. The sphere's plasmon needs ε₁ near −3.5 and a small ε₂.", "From 2.82 eV to 5.87 eV, ε₁ is negative for one polarisation and positive for another, and that is the widest of several such stretches. But to count as hyperbolic it has to be larger in size than ε₂ in both, and no such range is 0.05 eV wide. Within that stretch it comes nearest at 3.44 eV, where ε is −2.7 + 9.5i at 18° from c and 2.1 + 8.8i along b."]}, "run_times": {"this_property": ["r²SCAN single point with independent-particle optics (10 atoms, 300 k-points, 138 bands, k·p interpolation between the k-points): 58 s on 16 vCPUs (AMD EPYC)."]}}